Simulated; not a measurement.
{"formula": "MgZn4Al", "space_group": "F-43m", "property": "optical response and colour of a metal", "method": {"name": "r²SCAN", "program": "dft", "known_error": "In our tests on 21 metals, its reflectance near 633 nm missed the measured one by 4 percentage points in the median, but by 19 to 28 in copper, TiN and AuAl₂, and in an earlier test by 38 in VN."}, "notes": ["The spectrum is that of independent particles, without local fields or spin–orbit coupling. The free electrons' damping isn't calculated, but taken as 0.1 eV. The transitions between bands are smeared by 0.1 eV, and their lifetimes, which would smooth peaks and dips, are left out.", "A reflectance is a flat surface's at normal incidence, and the colour is that of its mirror reflection in daylight. They and ε are means over polarisations. The film is free-standing and has that mean ε, and the sunlight is AM1.5G. The sphere is far smaller than the wavelength, and a value for a range is a mean over photon energy.", "The lowest plasmon is taken as the first energy at which ε₁ rises through zero with an ε₂ under 2, or under 5 if that zero is sharp. The strongest peak of energy loss can lie far higher. Over 8 eV ε₁ often grazes zero, so the plasmon can be many eV wide, and another zero could have counted. Its energy hasn't been tested against measurement."], "values": {"unscreened_plasma_energy_of_free_electrons_eV": 7.97, "lowest_plasmon_eV": 12.72, "interband_onset_eV": null, "reflectance_percent": {"450 nm": 85, "550 nm": 88, "633 nm": 88, "650 nm": 88}, "permittivity_at_633_nm": {"ε1": -43, "ε2": 20}, "interband_ε2": {"0.5 eV": 133, "0.75 eV": 198, "1 eV": 89, "1.25 eV": 63, "1.5 eV": 45, "2 eV": 18, "3 eV": 7.7, "5 eV": 1.5}, "plasmonic_quality_−ε1/ε2_at_633_nm": 2.1, "colour_CIELAB": {"L*": 95, "a*": 0, "b*": 2, "C*": 2}, "sunlight_absorbed_by_an_opaque_piece_percent": 13, "daylight_through_a_10_nm_film_percent": 13, "absorption_of_a_small_sphere_in_water_um2_per_um3": {"400 to 700 nm": 4.7, "700 to 1350 nm": 1.0}, "mean_interband_ε2_from_800_to_2500_nm": 106}, "structure": {"cell": {"a": 7.22}, "sites": [["Mg", "4a", 0, 0, 0], ["Zn", "16e", 0.6252, 0.6252, 0.6252], ["Al", "4c", 0.25, 0.25, 0.25]], "relaxed_in": "r²SCAN", "starting_structure": "a calculated one from the Alexandria database"}, "ground_state": {"method": "r²SCAN", "program": "dft", "energy_above_hull_meV_per_atom": 84, "magnetic_order": "none"}, "notes_on_the_results": {"notes": ["With the transitions between bands, the lowest plasmon lies at 12.72 eV, where the mean ε₁ rises through zero and ε₂, with the free electrons' part, is 0.51.", "Up to 8 eV, the mean ε₂ of the transitions between bands has a local peak of 197 at 0.7 eV. It is already over 1 at 0.3 eV, the lowest energy that is looked at, so no onset is given. A clear window, in which it stays under 1 just above the plasmon, is looked for only where the plasmon lies under 5 eV.", "The absorption of a small sphere of it in water has no strong, clear peak between 0.5 and 5 eV, but rises to 65 μm² per μm³ by 5 eV. The sphere's plasmon needs ε₁ near −3.5 and a small ε₂."]}, "run_times": {"this_property": ["r²SCAN single point with independent-particle optics (6 atoms, 9×9×9 k-mesh, 62 bands, k·p interpolation between the k-points): 28 s on 4 vCPUs (AMD EPYC)."]}}